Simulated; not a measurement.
{"formula": "RbPtTeO6", "space_group": "P312", "property": "plasma frequency and Fermi velocity", "method": {"name": "r²SCAN", "program": "The DFT code and BoltzTraP2 26.3.1", "known_error": "In our tests on 28 metals, its plasma frequencies missed the measured ones by 13% in the median and were mostly too high, most of all in the magnets Fe and FeSn, at 1.7 and 2.6 times the measured."}, "notes": ["BoltzTraP2 interpolated the bands from 1048 irreducible k-points. The sums over the Fermi surface are at 300 K, without spin–orbit coupling, averaged over magnetic domains. The plasma frequency is Drude's, unscreened. All electrons are taken to have one mean free path λ, which isn't calculated. Correlations that make electrons heavier are left out.", "These are the figures of the magnetic order that is given, and can change much with that order.", "The remaining notes are on the crystal's structure and ground state.", "The ground state's two gaps alone don't show whether spin–orbit coupling has inverted the bands.", "Without a U, r²SCAN can turn an insulating oxide or halide with moments into a metal.", "r²SCAN can give a metal moments that are too large, or that the real one lacks, and can choose the wrong order."], "caution": "Some of these results are doubtful; see the notes after them.", "values": {"plasma_frequency_eV": 0.24, "rms_fermi_velocity_1e5_m_per_s": 0.75, "resistivity_times_mean_free_path_1e-16_ohm_m2": 727, "lowest_plasma_frequency_eV": 0.08, "highest_plasma_frequency_eV": 0.28, "resistivity_times_mean_free_path_along_best_axis_1e-16_ohm_m2": 520, "resistivity_times_mean_free_path_along_worst_axis_1e-16_ohm_m2": null, "spin_polarisation_of_current_percent": -100}, "structure": {"cell": {"a": 5.213, "c": 6.41}, "sites": [["Rb", "1a", 0, 0, 0], ["Pt", "1d", "1/3", "2/3", 0.5], ["Te", "1f", "2/3", "1/3", 0.5], ["O", "6l", 0.3783, 0.0047, 0.6696]], "relaxed_in": "r²SCAN", "starting_structure": "a calculated one from the Alexandria database"}, "ground_state": {"method": "r²SCAN", "program": "dft", "energy_above_hull_meV_per_atom": 40, "magnetic_order": "ferromagnetic", "kind_of_order_is_decided_in_this_method": false}, "notes_on_the_results": {"notes": ["The plasma frequency is 0.28 eV in the ab plane and 0.08 along c, with a root mean square of 0.24.", "The resistivity times λ is 520 × 10⁻¹⁶ Ω m² in the ab plane and 3600 along c, with a harmonic mean of 727. A product of over 999 isn't given as a value, since it is only rough, and the k-mesh's noise can make it far too low.", "The mean plasma frequency is 0.00 eV for the majority spin and 0.24 eV for the minority spin, which add in squares. In these sums the two spins have 0.00 and 0.06 states per eV and atom. With one relaxation time, the current's spin polarisation is 100%, in favour of the minority spin.", "A plasma frequency under 0.2 eV may be mostly the k-mesh's noise.", "In this method it has few carriers, whose number rests on a slight overlap of the bands, so these figures are only rough.", "The remaining notes are on the crystal's structure and ground state.", "The magnetic order is undecided, since the lowest states are too close to rank with confidence.", "A distortion to a lower symmetry strains the crystal by up to 1.7% and shifts atoms by up to 0.04 Å, which is averaged out in the structure that is given."]}, "run_times": {"this_property": ["r²SCAN single point with band energies, 5 runs (9 atoms, 576 k-points, spin-polarised): from 27 s (bands at 145 k-points) to 54 s (bands at 1,048 k-points) on 16 vCPUs (AMD EPYC), summing to 3.4 min.", "BoltzTraP2, band interpolation and Boltzmann transport, 3 runs (9 atoms, 5 bands): from 3 s (145 irreducible k-points) to 6 s (1,048 irreducible k-points) on 4 vCPUs (AMD EPYC), summing to 12 s.", "Together these used 54 vCPU-minutes."]}}